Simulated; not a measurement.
{"material": "amorphous Zn₅₉In₂₂Sn₁₂Ga₇ oxide", "family": "amorphous oxide semiconductors", "design": {"base": "Zn", "second": "Sn", "second_percent": 12, "third": "In", "third_percent": 22, "fourth": "Ga", "fourth_percent": 7}, "nominal_atomic_percent": {"Ga": 3.09, "In": 9.71, "O": 55.85, "Sn": 5.3, "Zn": 26.05}, "method": "One cell of this glass, which learned potentials quenched from the melt and DFT then relaxed. One cell's values scatter about the glass's. Springs kept the hot anions from pairing. So fast a quench leaves more disorder than a real glass has, and the composition may really crystallise or unmix. VASP then calculated the cells in r²SCAN+rVV10 at one k-point, without spin. A cell counts as relaxed if no force is over 0.15 eV/Å. A learned potential proposes how the ions follow a strain or a field, and directions in which it slides are pinned. That can leave one cell's modulus a fifth too high. The moduli are Voigt's averages, an upper bound. Neighbours are counted within 1.32 times the cation's usual distance to its three nearest anions, and their means are over the cations. The mean bond length averages each kind of bond's median. The formation energy is from the elements' crystals and molecules, whose runs had their own cutoff and k-meshes, with no correction. The electrons' responses are plain r²SCAN's. ε∞ is from our DFT code, by perturbation theory on a 3×3×3 mesh, with the cells as VASP had relaxed them. The ions' part of κ is VASP's, with Born charges from a finite field at one k-point. The spectrum is VASP's, of independent electrons on a 3×3×3 mesh, with the empty bands raised by HSE06's shift. Tauc's line is fitted where α is 30,000 to 200,000 per cm, and no gap is given where it ends well below the cells' lowest transitions. The index is at 633 nm, from our DFT code's ε∞, with that spectrum's dispersion.", "check_against_measurements": {"summary": "Against measurements on dense films and bulk glasses of oxides and oxynitrides, this method's mean error, and its root-mean-square error in a change, were: density 1% low and 5% (45 cases); Young's modulus 18% low and 21% (29 cases); index 1% high and 3% (34 cases); dielectric constant κ 3% low and 37% (76 cases); Tauc gap 13% low and 23% (31 cases, and 1 with no value). Over amorphous materials of all sorts, they were 1% high and 2% for 50 bond lengths, and 1% high and 13% for 53 coordination numbers. No formation energy or thermal conductivity was compared. Those cases had ε∞ from VASP's finite field at one k-point, so the index and κ with our DFT code's ε∞ haven't been compared with measurements.", "properties": {"density": {"bar": "met", "least_change_taken_as_resolved": "12%"}, "Young's modulus": {"bar": "missed, with an error in a change of 21% (23% among films), against a bar of 11% and 64% for predicting no change", "least_change_taken_as_resolved": "26%"}, "refractive index": {"bar": "missed, with an error in a change of 4.1% among films, against a bar of 3.5% and 19% for predicting no change", "least_change_taken_as_resolved": "7%"}, "dielectric constant κ": {"bar": "missed, with an error in a change of 37% (45% among films), against a bar of 15% and 90% for predicting no change", "least_change_taken_as_resolved": "57%"}, "mean bond length": {"bar": "missed, with an error in a change of 2.7% among films, against a bar of 2% and 22% for predicting no change", "least_change_taken_as_resolved": "4%"}, "mean coordination number": {"bar": "missed, with an error in a change of 13% (15% among films), against a bar of 10% and 69% for predicting no change", "least_change_taken_as_resolved": "17%"}}}, "atoms_in_the_cell": {"Ga": 3, "In": 9, "O": 53, "Sn": 5, "Zn": 25}, "density_g_per_cm3": 6.002, "youngs_modulus_gpa": 100.862, "mean_coordination": 4.667, "mean_bond_length_angstrom": 2.026, "formation_energy_ev_per_atom": -1.676, "static_dielectric_constant": 14.0, "refractive_index": 2.137, "bulk_modulus_gpa": 104.336, "shear_modulus_gpa": 37.666, "electronic_dielectric_constant": 4.284, "hse06_gap_between_levels_at_gamma_ev": 2.423, "failures": [], "structure_from_the_learned_potential": {"cubic_cell_side_angstrom": 10.63, "positions_angstrom": {"Ga": [[7.418, 9.984, 1.852], [2.978, 6.169, 10.474], [1.579, 1.784, 7.527]], "In": [[2.485, 7.988, 2.718], [9.235, 10.293, 7.644], [0.588, 8.205, 8.836], [4.103, 2.793, 10.045], [3.61, 6.581, 5.766], [6.569, 3.202, 6.976], [2.047, 0.132, 0.109], [1.898, 2.23, 4.628], [10.053, 1.803, 2.365]], "O": [[7.374, 8.543, 3.288], [4.462, 7.578, 7.377], [0.162, 1.063, 4.258], [7.606, 4.352, 8.465], [4.843, 6.589, 4.149], [3.854, 1.047, 0.597], [10.533, 4.153, 8.97], [7.402, 9.395, 8.238], [2.673, 0.875, 6.355], [7.911, 1.457, 8.097], [1.442, 9.272, 1.5], [7.181, 8.552, 0.689], [10.426, 1.397, 7.453], [3.029, 3.687, 3.539], [7.254, 7.059, 6.236], [5.339, 2.174, 8.484], [2.458, 8.477, 4.884], [0.175, 3.658, 3.619], [10.053, 8.176, 4.197], [2.032, 9.704, 8.971], [5.841, 3.381, 0.483], [8.544, 4.642, 0.642], [10.583, 8.768, 6.943], [6.48, 6.639, 9.34], [8.479, 0.037, 5.519], [3.858, 7.747, 10.304], [5.649, 1.838, 5.675], [3.06, 5.966, 1.736], [1.532, 6.387, 3.891], [3.503, 0.995, 3.807], [1.286, 6.54, 9.86], [2.248, 2.092, 9.209], [6.255, 0.49, 2.86], [6.245, 6.041, 1.439], [0.624, 1.525, 0.766], [0.851, 4.468, 0.912], [5.266, 4.88, 6.524], [5.343, 9.577, 5.369], [1.531, 3.301, 6.435], [4.926, 10.229, 8.264], [3.95, 4.877, 9.583], [1.877, 6.468, 6.864], [7.046, 0.599, 0.338], [9.77, 9.448, 9.724], [9.741, 7.132, 1.238], [10.023, 5.877, 6.184], [5.89, 3.999, 3.497], [4.373, 8.84, 2.299], [8.588, 3.363, 6.084], [8.218, 2.536, 2.679], [9.36, 6.788, 8.998], [9.224, 10.363, 2.182], [8.113, 5.717, 3.869]], "Sn": [[6.504, 0.474, 9.103], [0.655, 7.461, 5.552], [1.593, 4.787, 2.73], [6.809, 4.957, 10.332], [10.149, 5.671, 10.516]], "Zn": [[5.419, 7.792, 0.705], [9.484, 4.594, 4.797], [8.07, 8.162, 9.645], [7.685, 4.347, 2.589], [3.424, 10.122, 5.111], [6.374, 5.518, 4.982], [9.7, 10.013, 4.093], [4.778, 5.295, 2.584], [10.194, 9.048, 1.039], [8.321, 7.582, 4.756], [0.785, 4.869, 7.274], [4.459, 1.04, 7.046], [4.364, 0.184, 2.232], [0.831, 2.985, 10.225], [9.161, 2.992, 8.164], [6.115, 8.583, 6.935], [4.779, 2.556, 4.03], [5.532, 8.4, 3.814], [7.968, 7.071, 2.036], [5.07, 5.911, 8.2], [9.474, 1.752, 5.591], [3.704, 8.801, 8.702], [6.698, 2.051, 1.605], [8.365, 6.056, 7.49], [6.676, 0.338, 4.84]]}}, "structure_relaxed_by_dft": {"cubic_cell_side_angstrom": 10.611, "positions_angstrom": {"Ga": [[7.411, 9.976, 1.864], [2.979, 6.168, 10.444], [1.574, 1.769, 7.521]], "In": [[2.484, 7.97, 2.711], [9.209, 10.28, 7.623], [0.58, 8.178, 8.798], [4.093, 2.787, 10.03], [3.601, 6.533, 5.754], [6.546, 3.201, 6.963], [2.047, 0.12, 0.089], [1.905, 2.218, 4.629], [10.049, 1.792, 2.365]], "O": [[7.362, 8.539, 3.294], [4.449, 7.56, 7.345], [0.167, 1.059, 4.262], [7.568, 4.352, 8.455], [4.828, 6.571, 4.134], [3.855, 1.039, 0.589], [10.504, 4.148, 8.955], [7.386, 9.377, 8.222], [2.664, 0.856, 6.344], [7.879, 1.46, 8.072], [1.446, 9.251, 1.487], [7.17, 8.552, 0.688], [10.395, 1.404, 7.447], [3.035, 3.675, 3.532], [7.236, 7.032, 6.22], [5.326, 2.182, 8.469], [2.457, 8.451, 4.871], [0.178, 3.647, 3.619], [10.048, 8.15, 4.165], [2.014, 9.688, 8.925], [5.814, 3.385, 0.501], [8.52, 4.631, 0.638], [10.548, 8.755, 6.912], [6.464, 6.649, 9.335], [8.464, 0.035, 5.516], [3.842, 7.758, 10.284], [5.636, 1.835, 5.667], [3.052, 5.947, 1.727], [1.54, 6.361, 3.897], [3.49, 0.988, 3.799], [1.28, 6.525, 9.845], [2.25, 2.078, 9.203], [6.238, 0.504, 2.863], [6.232, 6.048, 1.435], [0.64, 1.513, 0.775], [0.837, 4.445, 0.92], [5.23, 4.871, 6.493], [5.334, 9.56, 5.373], [1.549, 3.298, 6.43], [4.907, 10.216, 8.268], [3.96, 4.866, 9.565], [1.87, 6.466, 6.87], [7.052, 0.615, 0.342], [9.764, 9.449, 9.693], [9.726, 7.112, 1.241], [10.007, 5.868, 6.17], [5.896, 3.992, 3.488], [4.365, 8.819, 2.294], [8.557, 3.371, 6.072], [8.218, 2.521, 2.694], [9.342, 6.776, 8.981], [9.22, 10.351, 2.185], [8.109, 5.722, 3.844]], "Sn": [[6.489, 0.472, 9.095], [0.659, 7.447, 5.535], [1.593, 4.772, 2.728], [6.779, 4.957, 10.321], [10.129, 5.656, 10.498]], "Zn": [[5.407, 7.797, 0.701], [9.471, 4.588, 4.783], [8.051, 8.145, 9.627], [7.696, 4.332, 2.578], [3.424, 10.09, 5.11], [6.367, 5.507, 4.957], [9.695, 9.989, 4.097], [4.775, 5.281, 2.568], [10.171, 9.033, 1.031], [8.315, 7.577, 4.753], [0.787, 4.858, 7.267], [4.444, 1.044, 7.043], [4.354, 0.183, 2.229], [0.821, 2.973, 10.203], [9.139, 2.985, 8.149], [6.106, 8.564, 6.93], [4.777, 2.549, 4.02], [5.517, 8.383, 3.82], [7.951, 7.058, 2.048], [5.076, 5.906, 8.176], [9.446, 1.762, 5.571], [3.682, 8.779, 8.655], [6.692, 2.061, 1.61], [8.355, 6.031, 7.471], [6.661, 0.338, 4.836]]}}, "run_times": ["r²SCAN response to a field in our DFT code, 4 runs (95 to 102 atoms): 27 to 41 s each on one H100."]}